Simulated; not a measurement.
{"formula": "CaSc2S4", "space_group": "Pnma", "property": "Seebeck coefficient against doping and temperature", "of": {"carriers": "holes"}, "method": {"name": "Boltzmann equation at a constant relaxation time, on HSE06's bands with spin–orbit coupling, as our own script fitted them to its levels and r²SCAN's", "program": "The DFT code and BoltzTraP2 26.3.1", "known_error": "In our only tests with gaps over 1 eV in r²SCAN, on three oxides and TiCoSb, whose gaps reach 2.2 eV, it fell short of all 14 measured coefficients, typically by a third. Our checks add no k-points between the lines that a note describes, so a value can occasionally be off by several times what they show, above all where many bands cross near an edge, as in a supercell."}, "notes": ["Each mass is that of one parabolic band with as many holes and the same conductivity or Seebeck coefficient.", "The values without an axis are for grains of all orientations side by side.", "While one sign of carrier conducts, the coefficient depends on how the relaxation time changes with energy, and not on its length. The second set of values has scattering in proportion to the density of states, which in doped crystals missed measurements by more, nearly always falling short, and sometimes had the wrong sign.", "Doping only moves the Fermi level in the static crystal's bands, which is crude at 10²¹ per cm³. Phonon drag and polarons are left out, and whether the crystal can be so doped or so heated isn't calculated.", "The remaining notes are on the crystal's structure and ground state.", "The gap in r²SCAN is typically 20 to 30% too narrow, by our tests."], "structure": {"cell": {"a": 11.541, "b": 3.735, "c": 13.491}, "sites": [["Ca", "4c", 0.2399, 0.25, 0.1668], ["Sc", "4c", 0.0574, 0.25, 0.3879], ["Sc", "4c", 0.0857, 0.25, 0.9033], ["S", "4c", 0.0916, 0.25, 0.5748], ["S", "4c", 0.298, 0.25, 0.831], ["S", "4c", 0.3747, 0.25, 0.533], ["S", "4c", 0.4668, 0.25, 0.285]], "relaxed_in": "r²SCAN", "starting_structure": "a measured one from the Crystallography Open Database"}, "values": {"net_doping_per_cm3": [1e+18, 1e+19, 1e+20, 1e+21], "seebeck_coefficient_microvolt_per_K": {"300 K": [494, 297, 118, 40], "600 K": [583, 386, 198, 79], "900 K": [648, 450, 259, 114]}, "seebeck_coefficient_with_scattering_by_density_of_states_microvolt_per_K": {"300 K": [456, 260, 82, -7], "600 K": [530, 332, 141, 8], "900 K": [578, 380, 186, 33]}, "seebeck_coefficient_by_axis_microvolt_per_K": {"a": {"300 K": [489, 292, 112, 20], "600 K": [568, 371, 180, 43], "900 K": [619, 421, 227, 67]}, "b": {"300 K": [530, 333, 148, 71], "600 K": [640, 443, 254, 125], "900 K": [720, 522, 329, 165]}, "c": {"300 K": [490, 294, 118, 41], "600 K": [588, 391, 206, 83], "900 K": [657, 460, 269, 119]}}, "conductivity_over_relaxation_time_1e18_per_ohm_m_s": {"300 K": [0.037, 0.37, 3.4, 22], "600 K": [0.032, 0.32, 3.0, 20], "900 K": [0.027, 0.27, 2.6, 19]}, "conductivity_over_relaxation_time_by_axis_1e18_per_ohm_m_s": {"a": {"300 K": [0.077, 0.77, 6.9, 30], "600 K": [0.062, 0.61, 5.6, 27], "900 K": [0.047, 0.46, 4.3, 24]}, "b": {"300 K": [0.012, 0.12, 1.4, 20], "600 K": [0.015, 0.15, 1.6, 20], "900 K": [0.017, 0.17, 1.8, 20]}, "c": {"300 K": [0.023, 0.22, 2.0, 15], "600 K": [0.019, 0.19, 1.8, 14], "900 K": [0.017, 0.17, 1.6, 13]}}, "fermi_level_below_the_valence_band_top_eV": {"300 K": [-0.09, -0.03, 0.06, 0.27], "600 K": [-0.23, -0.11, 0.03, 0.25], "900 K": [-0.4, -0.22, -0.03, 0.23]}, "conductivity_mass_in_electron_masses": {"300 K": [0.75, 0.76, 0.82, 1.3], "600 K": [0.88, 0.89, 0.94, 1.4], "900 K": [1.1, 1.1, 1.1, 1.5]}, "seebeck_mass_in_electron_masses": {"300 K": [1.0, 1.0, 0.96, 1.4], "600 K": [1.0, 1.0, 1.0, 1.4], "900 K": [1.1, 1.1, 1.1, 1.4]}, "highest_power_factor_over_relaxation_time_1e10_W_per_m_K2_s": {"300 K": 5.1, "600 K": 13, "900 K": 25}, "doping_at_that_power_factor_per_cm3": {"300 K": 6e+19, "600 K": 6e+20, "900 K": 8e+20}, "seebeck_coefficient_at_that_power_factor_microvolt_per_K": {"300 K": 153, "600 K": 94, "900 K": 124}, "with_a_coefficient_of_at_least_100_microvolt_per_K": {"highest_power_factor_over_relaxation_time_1e10_W_per_m_K2_s": {"600 K": null}, "doping_at_that_power_factor_per_cm3": {"600 K": null}, "seebeck_coefficient_at_that_power_factor_microvolt_per_K": {"600 K": null}}, "gap_of_these_bands_eV": 2.26}, "ground_state": {"method": "r²SCAN", "program": "dft", "energy_above_hull_meV_per_atom": 0, "magnetic_order": "none"}, "notes_on_the_results": {"notes": ["The bands are r²SCAN's, corrected by a fit to HSE06's own levels at 34 k-points. Near the edges the fit misses a point that is left out of it by about 1 meV, on average.", "The bands have a gap of 2.26 eV, against a gap of 1.64 eV in r²SCAN with spin–orbit coupling.", "The sums count the calculated bands' states within 1.2 eV of the band edges, with BoltzTraP2's limit on the Fermi function's argument (fd._FD_XMAX) set to 60. For the second set, our script finds the mean squared velocity at each energy in bins of 0.005 meV, on up to eight randomly shifted k-meshes.", "BoltzTraP2 interpolated the bands from 522 k-points that symmetry leaves distinct, and misses further points near the edges by about 2 meV. The crystal's lattice planes lie up to 13.5 Å apart, so each k-point near a band edge was put on a line of 16 across the zone, at right angles to those planes. As a check, the sums were repeated with lines of half as many, and with a Fourier series that is smoother from one line to the next, each time with other random shifts. That changes the given tables of Seebeck coefficients and conductivities by 2% or less, with a coefficient's size taken as at least 86 μV/K and at most 500. Any that it changes by over 5%, or doesn't give, is null, as is an axis's coefficient wherever its conductivity is. So is any mass or power factor that rests on one, or itself changes by over 10%, or whose best doping isn't settled.", "The highest power factor is sought among the dopings of 10¹⁷ to 10²¹ per cm³ that give the coefficient the carriers' own sign, and leave the Fermi level within 0.5 eV of the gap. At 600 K its coefficient is under 100 μV/K in size, so the carriers' own conduction of heat would leave a poor thermoelectric."]}, "run_times": {"this_property": ["r²SCAN+SOC single point with band energies, 5 runs (28 atoms, 20 k-points): from 22 s (bands at 4 k-points) to 1.7 min (bands at 63 k-points) on 16 vCPUs (AMD EPYC), summing to 5.1 min.", "Gaussian-process model of a hybrid's correction to the bands, 3 runs: 1 to 2 s each on 4 vCPUs (AMD EPYC), summing to 5 s.", "HSE06+SOC single point with band energies, 4 runs (28 atoms, 6 k-points, light settings): from 98 s (bands at 6 k-points) to 2.4 min (bands at 9 k-points) on 32 vCPUs (AMD EPYC), summing to 7.6 min.", "r²SCAN+SOC single point with band energies, 6 runs (28 atoms, 20 k-points, bands at 64 k-points): 3.0 to 5.2 min each on 16 vCPUs (Intel Xeon), summing to 24 min.", "BoltzTraP2, band interpolation and Boltzmann transport, 3 runs (28 atoms, 20 bands): from 12 s (275 irreducible k-points) to 20 s (522 irreducible k-points) on 4 vCPUs (AMD EPYC), summing to 46 s.", "Together these used 12 vCPU-hours."]}}